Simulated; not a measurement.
{"formula": "Cs2RbIrO4", "space_group": "I-4m2", "property": "effective masses", "method": {"name": "r²SCAN without spin–orbit coupling or phonons, as the bare bands' conductivity masses, averaged over each edge's carriers at 300 K", "program": "The DFT code and BoltzTraP2 26.3.1", "known_error": "We have no test on magnets or on bands as narrow as its holes', whose masses depend strongly on the functional, and whose real carriers often hop as small polarons."}, "notes": ["A carrier's mass is the harmonic mean over directions.", "The distance to the next band is the least at one k-point, among the states within 0.1 eV of the edge.", "The masses are averaged over magnetic domains.", "Spin–orbit coupling on its heavy atoms can change the masses markedly.", "The moments are held in their order, which a real crystal may have lost at 300 K. Another order, even of nearly the same energy, can halve or double a heavy mass.", "The remaining notes are on the crystal's structure and ground state.", "The magnetic orders were compared without spin–orbit coupling, which is strong on Ir, and can change which is lowest.", "r²SCAN can choose the wrong magnetic order, or give one to a crystal that really has none."], "caution": "Some of these results are doubtful; see the notes after them.", "structure": {"cell": {"a": 6.779, "c": 7.638}, "sites": [["Cs", "2a", 0, 0, 0], ["Cs", "2c", 0, 0.5, 0.25], ["Rb", "2b", 0, 0, 0.5], ["Ir", "2d", 0, 0.5, 0.75], ["O", "8h", 0.3067, 0.8067, 0.25]], "relaxed_in": "r²SCAN", "starting_structure": "a calculated one from the Alexandria database"}, "values": {"electron_mass_mₑ": 2.2, "electron_masses_by_direction_mₑ": {"in the ab plane": 2.0, "along c": 2.6}, "electron_density_of_states_mass_mₑ": 1.8, "effective_density_of_conduction_states_at_300_K_per_cm3": 6.3e+19, "distance_to_the_next_conduction_band_of_its_spin_eV": 0.43, "hole_mass_mₑ": 21, "hole_masses_by_direction_mₑ": {"in the ab plane": 25, "along c": 17}, "hole_density_of_states_mass_mₑ": 22, "effective_density_of_valence_states_at_300_K_per_cm3": 2.5e+21, "distance_to_the_next_valence_band_of_its_spin_eV": 0.01}, "ground_state": {"method": "r²SCAN", "program": "dft", "energy_above_hull_meV_per_atom": 12, "magnetic_order": "antiferromagnetic"}, "notes_on_the_results": {"notes": ["The gap of these bands, 0.55 eV, is well under HSE06's, 1.75, but HSE06 can overstate the gaps of such compounds, so either may be the nearer.", "The real crystal may be a metal, without these band edges.", "The magnetic cell is twice as large as the crystal's primitive cell. That folds the bands, so the next band can be the same one, brought from another wavevector.", "The remaining notes are on the crystal's structure and ground state.", "Without a U, the gap in r²SCAN of a compound with moments on an open d shell can be several times too narrow."]}, "run_times": {"this_property": ["r²SCAN single point with band energies, 5 runs (16 atoms, 108 k-points, spin-polarised): from 31 s (bands at 43 k-points) to 2.6 min (bands at 320 k-points) on 16 vCPUs (Intel Xeon), summing to 6.6 min.", "BoltzTraP2, band interpolation and Boltzmann transport (16 atoms, 6 bands, 291 irreducible k-points): 5 s on 4 vCPUs (Intel Xeon).", "Together these used 1.8 vCPU-hours."]}}